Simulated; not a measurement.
{"formula": "SrAgVTe3", "space_group": "P2_1/m", "property": "magnetic moments under pressure", "method": {"name": "r²SCAN+rVV10, from cells of slightly less and more volume with the shape and atoms relaxed, at 0 K", "program": "dft", "known_error": "In our tests of r²SCAN on three strongly magnetic metals, the net moment's fall with pressure was within 12% of the measured one in two of them, but three times too small in YFe₂, and in 29 crystals whose d ln m/d ln V was 1 or more, another meta-GGA found no magnetic order in half, and typically differed by a factor of two in the rest."}, "notes": ["The values leave out spin–orbit coupling.", "The remaining notes are on the crystal's structure and ground state.", "r²SCAN+rVV10 can give a metal moments that are too large, or that the real one lacks, and can choose the wrong order."], "caution": "Some of these results are doubtful; see the notes after them.", "values": {"log_moment_slope_with_log_volume": 0.43, "hydrostatic_bulk_modulus_GPa": 39.6}, "structure": {"cell": {"a": 8.164, "b": 4.245, "c": 9.841, "beta": 105.72}, "sites": [["Ag", "2e", 0.081, 0.25, 0.0904], ["Sr", "2e", 0.2172, 0.25, 0.7617], ["V", "2e", 0.6804, 0.25, 0.6654], ["Te", "2e", 0.1034, 0.25, 0.3732], ["Te", "2e", 0.5557, 0.25, 0.3675], ["Te", "2e", 0.7132, 0.25, 0.9573]], "relaxed_in": "r²SCAN+rVV10", "starting_structure": "a calculated one from the Open Quantum Materials Database"}, "ground_state": {"method": "r²SCAN+rVV10", "program": "dft", "energy_above_hull_meV_per_atom": 82, "magnetic_order": "ferromagnetic"}, "notes_on_the_results": {"notes": ["With 2% less and more volume (steps of 0.02 in ln V), and the shape and atoms relaxed, in the same magnetic order, the pressure changes by +0.83 and −0.76 GPa, which is a bulk modulus of 39.6 GPa. Each 1% of volume changes a by 0.73%, b by 0.17% and c by 0.09%, and the angles too.", "The integral of the spin density's size, which is 0.54 μB per atom, changes by −0.88% when squeezed and by +0.84% when stretched, so d ln m/d ln V is 0.43. The net moment changes by +0.008 and −0.005 μB per formula unit.", "Its elastic constants didn't settle whether the structure is mechanically stable, and these results are for it with its symmetry kept."]}, "run_times": {"this_property": ["r²SCAN+rVV10 relaxation in a fixed cell, 9 runs (12 atoms, 280 k-points, spin-polarised): from 53 s (3 steps) to 1.9 min (5 steps) on 16 vCPUs (AMD EPYC), summing to 11 min."]}}